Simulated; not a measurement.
{"formula": "Y2Cu2Si3", "space_group": "Cmcm", "property": "plasma frequency and Fermi velocity", "method": {"name": "r²SCAN", "program": "The DFT code and BoltzTraP2 26.3.1", "known_error": "In our tests on 28 metals, its plasma frequencies missed the measured ones by 13% in the median and were mostly too high, most of all in the magnets Fe and FeSn, at 1.7 and 2.6 times the measured."}, "notes": ["BoltzTraP2 interpolated the bands from 1035 irreducible k-points. The sums over the Fermi surface are at 300 K, without spin–orbit coupling. The plasma frequency is Drude's, unscreened. All electrons are taken to have one mean free path λ, which isn't calculated. Correlations that make electrons heavier are left out."], "values": {"plasma_frequency_eV": 2.8, "rms_fermi_velocity_1e5_m_per_s": 4.88, "resistivity_times_mean_free_path_1e-16_ohm_m2": 33.1, "lowest_plasma_frequency_eV": 1.8, "highest_plasma_frequency_eV": 3.24, "resistivity_times_mean_free_path_along_best_axis_1e-16_ohm_m2": 25.7, "resistivity_times_mean_free_path_along_worst_axis_1e-16_ohm_m2": 68.8}, "structure": {"cell": {"a": 4.172, "b": 17.525, "c": 6.571}, "sites": [["Y", "4c", 0, 0.0513, 0.25], ["Y", "4c", 0, 0.842, 0.25], ["Cu", "8f", 0, 0.3114, 0.5613], ["Si", "4c", 0, 0.2224, 0.25], ["Si", "8f", 0, 0.4384, 0.0693]], "relaxed_in": "r²SCAN", "starting_structure": "a calculated one from the Alexandria database"}, "ground_state": {"method": "r²SCAN", "program": "dft", "energy_above_hull_meV_per_atom": 41, "magnetic_order": "none"}, "notes_on_the_results": {"notes": ["The plasma frequency is 3.24 eV along a, 3.12 along c and 1.80 along b, with a root mean square of 2.80. On their own k-mesh, these sums have 0.22 states per eV and atom at the Fermi level.", "The resistivity times λ is 25.7 × 10⁻¹⁶ Ω m² along c, 27.0 along a and 68.8 along b, with a harmonic mean of 33.1."]}, "run_times": {"this_property": ["r²SCAN single point with band energies, 7 runs (14 atoms, 200 k-points): from 10 s (bands at 80 k-points) to 39 s (bands at 1,035 k-points) on 16 vCPUs (AMD EPYC), summing to 2.3 min.", "BoltzTraP2, band interpolation and Boltzmann transport, 4 runs (14 atoms): from 3 s (4 bands, 80 irreducible k-points) to 8 s (5 bands, 1,035 irreducible k-points) on 4 vCPUs (AMD EPYC), summing to 18 s.", "Together these used 39 vCPU-minutes."]}}